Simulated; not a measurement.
{"formula": "SrPtSn", "space_group": "P-62m", "property": "Bader charges", "method": {"name": "r²SCAN, with Bader's analysis of the density", "program": "our DFT code", "known_error": "In our tests on over 100 crystals, our DFT code's and VASP's mean charges of an element differed by 0.01 e in the median, and by about 0.3 e at most, in perchlorates, where our DFT code's match a calculation with all the electrons."}, "notes": ["Sites are numbered by element in the order of the structure's list, and are given only where an element's atoms differ by 0.05 e or more.", "A Bader charge is not an oxidation state: in a salt it's usually smaller, and in an alloy it also counts how the atoms share the space.", "Our own script averages the atoms' charges, and gives any maximum of the density on a bond between two like atoms of a non-metal or metalloid to those atoms.", "Electrons between the atoms, as in an electride, count as an atom's unless the density has a maximum there.", "The values leave out spin–orbit coupling."], "values": {"mean_charges_e": {"Sr": 1.36, "Pt": -1.43, "Sn": 0.07}, "charges_of_unlike_sites_e": {"Pt1": -1.39, "Pt2": -1.45}, "mean_basin_volumes_Å3": {"Sr": 17.9, "Pt": 29.3, "Sn": 25.2}}, "structure": {"cell": {"a": 7.6, "c": 4.339}, "sites": [["Sr", "3f", 0.4153, 0, 0], ["Pt", "1a", 0, 0, 0], ["Pt", "2d", "1/3", "2/3", 0.5], ["Sn", "3g", 0.7536, 0, 0.5]], "relaxed_in": "r²SCAN", "starting_structure": "a calculated one from the Alexandria database"}, "ground_state": {"method": "r²SCAN", "program": "our DFT code", "energy_above_hull_meV_per_atom": 52, "magnetic_order": "none"}, "notes_on_the_results": {"notes": ["The remaining notes are on the crystal's structure and ground state.", "The crystal lies 52 meV per atom above another structure of this formula, a measured one (COD 1535520) in space group Pnma."]}, "run_times": {"this_property": ["Our DFT code, r²SCAN single point with Bader charges (9 atoms, 588 k-points): 38 s on 4 vCPUs (Intel Xeon)."]}}